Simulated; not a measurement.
{"material": "amorphous SiO₂/largely crystalline HfO₂ with an oxide layer of 50% Al and 50% In", "family": "dipole layers between amorphous silica and largely crystalline hafnia", "design": {"dopant": "Al", "codopant": "In", "share": 50}, "added_cations_1e14_per_cm2": {"Al": 3.63, "In": 3.63}, "method": "Learned potentials made this structure. NEP89 quenched the two films, and PET-MAD relaxed them, and then, with every mass set to 25 u, melted the middle of the stack at 5000 K, held it at 3200 K for 4.5 ps, cooled it to 1400 K in 9 ps and then to 100 K, and relaxed it. r²SCAN at 500 eV (PAW, Γ point, dipole correction) then relaxed it for up to 12 steps, towards 0.12 eV/Å. Atoms tagged 0 stayed where the potentials put them, and those tagged 2 moved as one body. The undoped stacks' and crystalline oxides' values were calculated beforehand in the DFT code, with the same PAW files. A threshold shift is the vacuum step of a blank, which is the same stack with a layer of HfO₂, less this stack's.", "check_against_measurements": "This method missed its check: for six elements, differences between mean shifts were 0.32 V off, where 0.25 was allowed and predicting no change gives 0.44. That supports a large change's direction, and not its size. The other quantities are unchecked. Measured with Al alone, in other stacks: +40 mV for each 10¹⁴/cm² (Suarez-Segovia et al., IEEE Electron Device Letters), and +0.12 V for 0.56 nm of its oxide (Zheng et al., IEEE Transactions on Electron Devices, 2022). No measured shift was compared for In.", "limits": "There is no silicon channel, gate metal or fixed charge, and the layer was put at the interface by hand. The potentials have no explicit long-range electrostatics. PET-MAD's energies favour large dipoles more than r²SCAN's do, so it probably exaggerates differences between layers. The slab's free faces can set its gap. The melt's height is fixed by an assumed volume for each oxide, which the added thickness mostly repeats.", "note": "This is one small glass. Its step scatters from glass to glass by 0.6 to 1.2 V, depending on the layer, so only the mean of many is a prediction. A state's shares are as the DFT code divides it among the atoms, and another division would give other shares.", "zero_of_the_shifts": "The blank only adds HfO₂ to HfO₂, which should shift nothing, yet its vacuum step lies 0.26 ± 0.05 V from that of the stack with no layer, for an unknown cause. So the zero of these shifts is unsure by about that much, and those from the blank were mostly more negative than the measured ones.", "threshold_shift_of_all_cells_V": {"mean": 0.037, "standard_error": 0.075, "cells": 128, "mean_from_the_stack_with_no_layer": 0.302}, "r2SCAN": {"vacuum_step_hafnia_less_silica_eV": -1.715, "slab_gap_eV": 2.808, "highest_filled_state_shares": {"Si": 0.0, "O": 0.96, "Hf": 0.04, "In": 0.0, "Al": 0.0}, "lowest_empty_state_shares": {"Si": 0.03, "O": 0.52, "Hf": 0.05, "In": 0.4, "Al": 0.01}, "threshold_shift_V": -0.59, "largest_force_left_eV_per_angstrom": 0.108, "dopants": {"Al": {"effective_coordination_number": 3.89, "oxygen_bond_angstrom": 1.76, "share_of_its_oxygens_on_Si": 0.38, "share_of_its_oxygens_on_Hf": 0.62}, "In": {"effective_coordination_number": 4.45, "oxygen_bond_angstrom": 2.102, "share_of_its_oxygens_on_Si": 0.67, "share_of_its_oxygens_on_Hf": 0.61}}, "Si_O_Si_bridges": 40, "oxygens_on_one_Si": 16, "O_O_bonds": 0}, "structure_from_the_learned_potentials": {"cell_angstrom": [10.5, 10.5, 29.0], "elements": "Si O Si Si Si O O Si O O Si O O O O O Si O Si O O O O Si O Si Si O O O O Si O O O Si Si Si O O O Si Si Si Si O Si O O O O O O Si O O Si O O O O O O O O O Si O O Si O O Hf Hf O O O O Hf O Hf O O O O O O O Hf O O O O Hf Hf O O O Hf Hf O O Hf Hf O O O Hf O O O O O O O Hf Hf O Hf O O O O O O O O Hf O Hf O Hf Hf O O Hf O Hf O Hf O Hf Hf O In O In In O O O Al Al O O O In Al O O O O Al O", "tags": "00010100000110000111010101100011010000111011011010101100001101001110101121222121112211121121222212212221221122112221221111221112121121122122111111111111111111111111", "positions_angstrom": [[4.517, 4.554, 6.276], [3.075, 4.313, 6.97], [4.161, 9.939, 6.294], [7.641, 6.805, 14.894], [8.043, 7.101, 6.359], [3.477, 2.391, 12.385], [4.951, 3.144, 5.62], [3.866, 0.668, 8.774], [1.1, 3.578, 8.637], [8.564, 9.489, 8.725], [5.426, 1.963, 6.637], [9.576, 0.374, 10.76], [5.88, 2.535, 11.135], [9.339, 2.092, 8.365], [1.422, 2.11, 6.529], [8.844, 5.83, 5.763], [1.598, 0.598, 7.11], [4.322, 0.567, 10.299], [1.941, 2.298, 12.812], [6.938, 0.213, 10.356], [9.036, 8.365, 6.421], [6.586, 0.04, 14.917], [6.899, 2.22, 7.203], [10.252, 5.331, 14.641], [2.257, 0.732, 8.588], [4.286, 5.786, 10.471], [8.342, 9.938, 10.239], [7.51, 6.721, 7.857], [4.508, 1.939, 7.991], [8.569, 0.456, 6.468], [0.497, 5.741, 10.863], [9.073, 8.554, 12.688], [5.689, 4.797, 7.383], [3.357, 7.073, 10.579], [2.621, 10.382, 6.074], [6.006, 6.187, 8.156], [9.541, 4.578, 6.478], [8.461, 1.982, 6.984], [5.528, 0.319, 12.575], [5.687, 6.151, 9.725], [8.335, 8.648, 11.239], [9.264, 9.726, 7.258], [5.477, 0.938, 14.051], [3.099, 1.943, 15.496], [1.624, 3.633, 7.084], [1.064, 0.998, 12.341], [9.943, 0.828, 12.266], [5.227, 0.574, 5.822], [6.177, 5.307, 17.334], [0.638, 4.596, 6.219], [1.267, 3.655, 12.298], [5.017, 7.252, 7.435], [0.048, 7.985, 12.675], [5.702, 0.952, 11.069], [9.304, 4.631, 8.112], [4.519, 5.859, 5.286], [5.155, 7.275, 5.808], [0.322, 10.137, 7.302], [9.191, 2.104, 12.883], [1.409, 9.878, 18.315], [6.736, 7.377, 5.424], [1.149, 6.141, 14.921], [4.384, 8.617, 5.387], [4.37, 9.854, 7.933], [7.955, 7.758, 13.619], [9.73, 3.557, 10.595], [0.014, 4.483, 11.698], [8.979, 3.137, 5.962], [3.874, 3.408, 15.743], [10.008, 3.449, 8.997], [4.093, 0.78, 14.89], [9.8, 4.994, 13.12], [3.736, 2.832, 22.194], [2.163, 4.61, 19.682], [8.979, 1.421, 21.709], [3.738, 1.46, 23.669], [1.988, 3.95, 21.892], [3.756, 3.356, 20.058], [0.237, 2.835, 22.19], [1.813, 3.844, 17.97], [5.504, 9.648, 19.603], [4.192, 0.423, 19.032], [5.484, 1.421, 21.708], [3.734, 6.72, 23.639], [0.08, 4.041, 15.623], [9.714, 1.281, 15.994], [7.207, 0.25, 20.068], [1.991, 9.207, 21.88], [5.473, 4.159, 19.265], [2.896, 7.324, 13.307], [7.236, 4.28, 23.713], [10.463, 8.277, 20.118], [3.733, 4.278, 23.714], [0.239, 8.09, 22.16], [5.484, 5.428, 23.278], [8.984, 3.947, 21.898], [0.256, 4.006, 20.17], [3.742, 9.516, 23.698], [8.989, 0.165, 23.286], [8.938, 9.564, 19.745], [5.484, 3.948, 21.902], [0.238, 4.28, 23.707], [7.239, 8.086, 22.164], [6.043, 3.847, 15.915], [0.235, 6.72, 23.632], [5.482, 6.675, 21.686], [6.458, 10.453, 17.666], [8.874, 4.409, 19.726], [5.493, 9.204, 21.883], [1.988, 6.68, 21.682], [1.01, 9.08, 15.569], [8.924, 3.156, 18.153], [7.233, 1.462, 23.67], [0.24, 9.518, 23.698], [0.238, 1.461, 23.659], [7.452, 1.558, 18.55], [3.74, 8.087, 22.162], [7.233, 6.72, 23.641], [5.679, 9.171, 16.298], [4.728, 8.314, 14.716], [3.266, 6.525, 16.406], [7.19, 7.726, 16.177], [8.98, 6.676, 21.683], [7.243, 9.517, 23.704], [7.213, 3.004, 20.033], [6.031, 2.443, 14.236], [7.002, 5.474, 19.72], [1.988, 5.428, 23.271], [9.489, 8.556, 17.814], [7.233, 2.834, 22.195], [7.923, 3.201, 15.733], [7.251, 6.815, 18.244], [8.986, 5.428, 23.273], [1.566, 6.573, 18.628], [7.403, 8.22, 19.837], [5.491, 0.166, 23.287], [1.992, 1.424, 21.707], [0.049, 10.116, 16.959], [8.988, 9.205, 21.881], [1.992, 0.166, 23.284], [3.595, 9.135, 16.909], [2.562, 7.947, 15.173], [3.44, 7.382, 18.366], [3.866, 8.382, 20.023], [4.921, 6.768, 13.386], [5.529, 8.029, 18.097], [8.185, 1.436, 14.492], [1.629, 7.156, 11.68], [3.733, 4.328, 10.095], [4.015, 5.625, 19.048], [9.216, 6.057, 18.535], [10.481, 7.299, 18.685], [9.51, 2.98, 16.51], [4.826, 5.27, 12.028], [6.422, 5.727, 14.583], [2.427, 1.302, 16.787], [2.152, 4.746, 16.24], [4.463, 3.466, 11.44], [9.246, 0.557, 18.474], [5.916, 2.812, 17.717], [1.918, 2.282, 14.451], [9.252, 10.124, 13.253], [2.943, 0.073, 17.908], [8.988, 6.064, 15.356]]}, "structure_after_r2SCAN": {"cell_angstrom": [10.5, 10.5, 29.0], "elements": "Si O Si Si Si O O Si O O Si O O O O O Si O Si O O O O Si O Si Si O O O O Si O O O Si Si Si O O O Si Si Si Si O Si O O O O O O Si O O Si O O O O O O O O O Si O O Si O O Hf Hf O O O O Hf O Hf O O O O O O O Hf O O O O Hf Hf O O O Hf Hf O O Hf Hf O O O Hf O O O O O O O Hf Hf O Hf O O O O O O O O Hf O Hf O Hf Hf O O Hf O Hf O Hf O Hf Hf O In O In In O O O Al Al O O O In Al O O O O Al O", "tags": "00010100000110000111010101100011010000111011011010101100001101001110101121222121112211121121222212212221221122112221221111221112121121122122111111111111111111111111", "positions_angstrom": [[4.517, 4.554, 6.276], [3.075, 4.313, 6.97], [4.161, 9.939, 6.294], [7.7, 6.776, 14.908], [8.043, 7.101, 6.359], [3.513, 2.391, 12.417], [4.951, 3.144, 5.62], [3.866, 0.668, 8.774], [1.1, 3.578, 8.637], [8.564, 9.489, 8.725], [5.426, 1.963, 6.637], [9.607, 0.38, 10.78], [5.906, 2.52, 11.147], [9.339, 2.092, 8.365], [1.422, 2.11, 6.529], [8.844, 5.83, 5.763], [1.598, 0.598, 7.11], [4.345, 0.56, 10.296], [1.98, 2.286, 12.849], [6.972, 0.215, 10.355], [9.036, 8.365, 6.421], [6.635, -0.056, 14.937], [6.899, 2.22, 7.203], [10.29, 5.267, 14.686], [2.257, 0.732, 8.588], [4.298, 5.755, 10.477], [8.376, 9.944, 10.247], [7.51, 6.721, 7.857], [4.508, 1.939, 7.991], [8.569, 0.456, 6.468], [0.492, 5.719, 10.903], [9.116, 8.535, 12.696], [5.689, 4.797, 7.383], [3.361, 7.037, 10.588], [2.621, 10.382, 6.074], [6.006, 6.187, 8.156], [9.541, 4.578, 6.478], [8.461, 1.982, 6.984], [5.587, 0.289, 12.572], [5.69, 6.135, 9.724], [8.377, 8.656, 11.25], [9.264, 9.726, 7.258], [5.55, 0.86, 14.065], [3.197, 1.898, 15.505], [1.624, 3.633, 7.084], [1.114, 0.976, 12.382], [9.991, 0.812, 12.292], [5.227, 0.574, 5.822], [6.248, 5.25, 17.349], [0.638, 4.596, 6.219], [1.29, 3.627, 12.318], [5.017, 7.252, 7.435], [0.092, 7.965, 12.679], [5.729, 0.939, 11.07], [9.304, 4.631, 8.112], [4.519, 5.859, 5.286], [5.155, 7.275, 5.808], [0.322, 10.137, 7.302], [9.256, 2.085, 12.933], [1.391, 9.928, 18.35], [6.736, 7.377, 5.424], [1.194, 6.066, 14.955], [4.384, 8.617, 5.387], [4.37, 9.854, 7.933], [8.017, 7.738, 13.641], [9.746, 3.538, 10.603], [0.025, 4.448, 11.728], [8.979, 3.137, 5.962], [3.98, 3.36, 15.738], [10.008, 3.449, 8.997], [4.143, 0.725, 14.858], [9.827, 4.934, 13.169], [3.794, 2.594, 22.252], [2.226, 4.482, 19.753], [9.037, 1.183, 21.766], [3.796, 1.222, 23.726], [2.046, 3.712, 21.95], [3.818, 3.219, 20.121], [0.295, 2.597, 22.247], [1.879, 3.776, 18.019], [5.537, 9.508, 19.693], [4.21, 0.249, 19.122], [5.542, 1.183, 21.766], [3.792, 6.481, 23.697], [0.111, 3.989, 15.689], [9.74, 1.208, 16.056], [7.251, 0.106, 20.111], [2.049, 8.968, 21.938], [5.526, 4.03, 19.343], [2.933, 7.251, 13.35], [7.294, 4.042, 23.77], [10.525, 8.12, 20.182], [3.791, 4.039, 23.772], [0.297, 7.852, 22.218], [5.542, 5.19, 23.336], [9.042, 3.709, 21.955], [0.317, 3.901, 20.233], [3.8, 9.278, 23.756], [9.047, -0.073, 23.344], [8.993, 9.433, 19.834], [5.542, 3.71, 21.96], [0.296, 4.042, 23.765], [7.297, 7.848, 22.222], [6.111, 3.803, 15.976], [0.293, 6.482, 23.69], [5.54, 6.437, 21.744], [6.46, 10.389, 17.7], [8.929, 4.285, 19.805], [5.551, 8.966, 21.941], [2.046, 6.441, 21.74], [1.037, 8.975, 15.656], [8.982, 3.043, 18.224], [7.291, 1.224, 23.727], [0.298, 9.279, 23.756], [0.296, 1.223, 23.717], [7.494, 1.431, 18.606], [3.798, 7.849, 22.22], [7.291, 6.482, 23.698], [5.718, 9.092, 16.348], [4.748, 8.258, 14.765], [3.323, 6.43, 16.432], [7.247, 7.677, 16.203], [9.038, 6.438, 21.741], [7.301, 9.279, 23.761], [7.267, 2.856, 20.105], [6.135, 2.353, 14.281], [7.065, 5.351, 19.74], [2.046, 5.19, 23.329], [9.523, 8.427, 17.899], [7.291, 2.596, 22.253], [7.985, 3.165, 15.792], [7.337, 6.709, 18.29], [9.044, 5.19, 23.331], [1.644, 6.486, 18.687], [7.465, 8.076, 19.912], [5.549, -0.072, 23.345], [2.05, 1.185, 21.764], [0.03, 10.015, 17.011], [9.046, 8.967, 21.939], [2.05, -0.072, 23.342], [3.62, 9.04, 16.974], [2.599, 7.871, 15.222], [3.534, 7.236, 18.403], [3.93, 8.195, 20.089], [4.957, 6.702, 13.44], [5.602, 7.936, 18.144], [8.225, 1.403, 14.528], [1.667, 7.098, 11.717], [3.756, 4.294, 10.098], [4.089, 5.481, 19.086], [9.288, 5.924, 18.601], [10.541, 7.168, 18.739], [9.558, 2.911, 16.578], [4.838, 5.237, 12.036], [6.485, 5.695, 14.595], [2.603, 1.275, 16.831], [2.208, 4.653, 16.267], [4.49, 3.451, 11.446], [9.26, 0.426, 18.538], [5.982, 2.744, 17.77], [1.989, 2.272, 14.493], [9.301, 10.101, 13.265], [2.976, -0.002, 17.948], [9.037, 6.029, 15.395]]}, "run_times": ["melt and quench of 2 cells with the learned potential PET-MAD, 64 runs (164 atoms): 1,983 to 5,738 s each on 4 vCPUs (AMD EPYC, Intel Xeon).", "r²SCAN relaxation, 128 runs (164 atoms): 97 to 1,461 s each on 16 vCPUs (AMD EPYC, Intel Xeon).", "HSE06 single point, 4 runs (164 atoms): 412 to 609 s each on 16 vCPUs (AMD EPYC)."]}